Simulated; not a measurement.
{"formula": "Y2AgGa2", "space_group": "C2/m", "property": "optical response and colour of a metal", "method": {"name": "r²SCAN", "program": "dft", "known_error": "In our tests on 21 metals, its reflectance near 633 nm missed the measured one by 4 percentage points in the median, but by 19 to 28 in copper, TiN and AuAl₂, and in an earlier test by 38 in VN."}, "notes": ["The spectrum is that of independent particles, without local fields or spin–orbit coupling. The free electrons' damping isn't calculated, but taken as 0.1 eV. The transitions between bands are smeared by 0.1 eV, and their lifetimes, which would smooth peaks and dips, are left out.", "A reflectance is a flat surface's at normal incidence, and the colour is that of its mirror reflection in daylight. They and ε are means over polarisations. The film is free-standing and has that mean ε, and the sunlight is AM1.5G. The sphere is far smaller than the wavelength, and a value for a range is a mean over photon energy.", "r²SCAN puts the filled d bands of Ag too high, so any transitions from them begin too low, in a true metal by some tenths of an eV.", "The lowest plasmon is taken as the first energy at which ε₁ rises through zero with an ε₂ under 2, or under 5 if that zero is sharp. The strongest peak of energy loss can lie far higher. Over 8 eV ε₁ often grazes zero, so the plasmon can be many eV wide, and another zero could have counted. Its energy hasn't been tested against measurement."], "values": {"unscreened_plasma_energy_of_free_electrons_eV": 2.78, "least_unscreened_plasma_energy_over_polarisations_eV": 2.09, "polarisation_of_plasmon_and_onset": "in the direction in which the crystal conducts best", "lowest_plasmon_eV": 13.12, "interband_onset_eV": null, "reflectance_percent": {"450 nm": 40, "550 nm": 44, "633 nm": 53, "650 nm": 54}, "permittivity_at_633_nm": {"ε1": -3.8, "ε2": 12}, "interband_ε2": {"0.5 eV": 58, "0.75 eV": 46, "1 eV": 38, "1.25 eV": 28, "1.5 eV": 21, "2 eV": 12, "3 eV": 8.9, "5 eV": 9.1}, "plasmonic_quality_−ε1/ε2_at_633_nm": 0.3, "colour_CIELAB": {"L*": 73, "a*": 4, "b*": 7, "C*": 8}, "sunlight_absorbed_by_an_opaque_piece_percent": 45, "daylight_through_a_10_nm_film_percent": 38, "width_of_hyperbolic_range_eV": 0.0, "absorption_of_a_small_sphere_in_water_um2_per_um3": {"400 to 700 nm": 22, "700 to 1350 nm": 6.2}, "mean_interband_ε2_from_800_to_2500_nm": 37}, "structure": {"cell": {"a": 10.744, "b": 4.417, "c": 10.555, "beta": 117.71}, "sites": [["Y", "4i", 0.014, 0, 0.3296], ["Y", "4i", 0.1834, 0, 0.1046], ["Ag", "4i", 0.2749, 0, 0.6523], ["Ga", "4i", 0.3668, 0, 0.4332], ["Ga", "4i", 0.4731, 0, 0.1096]], "relaxed_in": "r²SCAN", "starting_structure": "a calculated one from the Alexandria database"}, "ground_state": {"method": "r²SCAN", "program": "dft", "energy_above_hull_meV_per_atom": 25, "magnetic_order": "none"}, "notes_on_the_results": {"notes": ["The free electrons' plasma energy is 2.78 eV (3.4 along b, 2.7 at 19° from a and 2.1 at 47° from c). The plasmon is given for light polarised in the direction in which the crystal conducts best. That polarisation's ε₁ first rises through zero at 2.03 eV, but with an ε₂ of 11 that is too damped to count as a plasmon. The lowest zero that is sharp, or has little loss, is the plasmon at 13.12 eV.", "For light polarised in the direction in which the crystal conducts best, the ε₂ of the transitions between bands is already over 1 at 0.3 eV, the lowest energy that is looked at, so no onset is given. A clear window, in which it stays under 1 just above the plasmon, is looked for only where the plasmon lies under 5 eV.", "At 633 nm, by axis, ε is −6.0 + 13i along a, −4.8 + 13i perpendicular to the ab plane and −0.58 + 11i along b. Depending on the polarisation, the reflectance runs from 45 to 57%, a contrast of 12 points.", "The absorption of a small sphere of it in water has no strong, clear peak between 0.5 and 5 eV, but rises to 56 μm² per μm³ by 5 eV. The sphere's plasmon needs ε₁ near −3.5 and a small ε₂.", "From 2.03 eV to 3.22 eV, ε₁ is negative for one polarisation and positive for another, and that is the widest of several such stretches. But to count as hyperbolic it has to be larger in size than ε₂ in both, and no such range is 0.05 eV wide. Within that stretch it comes nearest at 2.52 eV, where ε is −2.4 + 10i nearly perpendicular to the bc plane and 2.1 + 9.2i along b."]}, "run_times": {"this_property": ["r²SCAN single point with independent-particle optics (10 atoms, 288 k-points, 144-point k-mesh for the optics, 151 bands, k·p interpolation between the k-points): 35 s on 16 vCPUs (AMD EPYC)."]}}